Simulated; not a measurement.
{"formula": "V5Ru6As", "space_group": "Immm", "property": "altermagnetism and spin splitting", "method": {"name": "r²SCAN", "program": "dft", "known_error": "Its classing of a given order agreed with a second analysis for all 137 antiferromagnets in our tests, so it is as sure as the calculated order and structure."}, "notes": ["The remaining notes are on the crystal's structure and ground state.", "r²SCAN can give a metal moments that are too large, or that the real one lacks, and can choose the wrong order."], "caution": "The crystal's structure or ground state is in some doubt; see the notes after the results.", "values": {"is_altermagnet": false, "largest_spin_moment_within_a_sphere_μB": 0.97}, "structure": {"cell": {"a": 4.114, "b": 6.377, "c": 12.301}, "sites": [["V", "2a", 0, 0, 0], ["V", "4i", 0, 0, 0.3174], ["V", "4j", 0.5, 0, 0.1464], ["Ru", "4h", 0, 0.2249, 0.5], ["Ru", "8l", 0, 0.2644, 0.1682], ["As", "2d", 0.5, 0, 0.5]], "relaxed_in": "r²SCAN", "starting_structure": "a calculated one from the Alexandria database"}, "ground_state": {"method": "r²SCAN", "program": "dft", "energy_above_hull_meV_per_atom": 45, "magnetic_order": "antiferromagnetic", "kind_of_order_is_decided_in_this_method": false}, "notes_on_the_results": {"notes": ["In the calculated order, spins are opposed in all of the V1–V1 pairs at 4.11 Å. An element's sites are numbered as they come in the structure. The real crystal's pattern can be another.", "It isn't an altermagnet, since a translation takes one spin's atoms to the other's, which makes the two spins' bands the same at every k-point. None of the orders that were searched is one.", "The remaining notes are on the crystal's structure and ground state.", "The magnetic order is undecided, since the lowest states are too close to rank with confidence."]}}